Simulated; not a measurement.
{"formula": "PdRhGeO6", "space_group": "P4_2nm", "property": "band gap", "method": {"name": "HSE06, without phonons or spin–orbit coupling", "program": "dft", "known_error": "In our one test on a magnet of a 4d or 5d metal HSE06's gap was about 2 eV wider than the measured one, and in 44 magnetic insulators of 3d metals it missed by 0.7 eV on average."}, "notes": ["The least direct gap is taken within one spin.", "HSE06's band edges were sought on its k-mesh, at points where the ground state's bands lie at or near their edges, and where its own levels pointed to a narrower gap. So a place that symmetry doesn't fix is usually taken from those bands, and is only rough.", "An atomic sphere holds only a third to three quarters of a 4d or 5d ion's spin.", "Coordinates of k are in the reciprocal axes of the conventional cell.", "The remaining notes are on the crystal's structure and ground state.", "r²SCAN can choose the wrong magnetic order, or give one to a crystal that really has none."], "caution": "Some of these results are doubtful; see the notes after them.", "values": {"band_gap_eV": 1.5, "gap_type": "indirect", "valence_top_at": "Γ", "conduction_bottom_at": "X", "least_direct_gap_eV": 1.56, "least_direct_gap_at": "near k = (0.27, 0, 0)", "sizes_of_the_largest_moments_within_atomic_spheres_μB": {"Rh": 0.54}}, "structure": {"cell": {"a": 4.471, "c": 9.109}, "sites": [["Pd", "2a", 0, 0, 0], ["Rh", "2a", 0, 0, 0.3344], ["Ge", "2a", 0, 0, 0.6661], ["O", "4c", 0.1887, 0.1887, 0.5062], ["O", "4c", 0.1928, 0.1928, 0.827], ["O", "4c", 0.2014, 0.2014, 0.168]], "relaxed_in": "r²SCAN", "starting_structure": "a calculated one from the Alexandria database"}, "ground_state": {"method": "r²SCAN", "program": "dft", "energy_above_hull_meV_per_atom": 39, "band_gap_eV": 0.22, "magnetic_order": "ferromagnetic"}, "notes_on_the_results": {"notes": ["Both edges belong to the minority spin.", "HSE06 can hold up moments and open a false gap in a compound of a 4d or 5d metal that is really a metal, as many ruthenates and molybdates are.", "The remaining notes are on the crystal's structure and ground state.", "The ground state leaves out spin–orbit coupling, which is strong on Rh, and can change or remove the moments, and with them the order and any gap."]}, "run_times": {"this_property": ["HSE06 single point with band energies, 2 runs (18 atoms, 75 k-points, bands at 11 k-points, spin-polarised): 57 to 92 s each on 16 vCPUs."]}}